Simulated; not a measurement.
{"material": "amorphous Si₉₅Na₅ oxide", "family": "silicate glasses and oxynitrides", "design": {"base": "Si", "second": "Na", "second_percent": 5, "third": null, "third_percent": 0, "fourth": null, "fourth_percent": 0, "nitrogen": 0}, "nominal_atomic_percent": {"Na": 1.71, "O": 65.81, "Si": 32.48}, "method": "One cell of this glass, which learned potentials quenched from the melt and DFT then relaxed. One cell's values scatter about the glass's. Springs kept the hot anions from pairing. So fast a quench leaves more disorder than a real glass has, and the composition may really crystallise or unmix. VASP then calculated the cells in r²SCAN+rVV10 at one k-point, without spin. A cell counts as relaxed if no force is over 0.15 eV/Å. A learned potential proposes how the ions follow a strain or a field, and directions in which it slides are pinned. That can leave one cell's modulus a fifth too high. The moduli are Voigt's averages, an upper bound. Neighbours are counted within 1.32 times the cation's usual distance to its three nearest anions, and their means are over the cations. The mean bond length averages each kind of bond's median. The formation energy is from the elements' crystals and molecules, whose runs had their own cutoff and k-meshes, with no correction. The electrons' responses are plain r²SCAN's. The spectrum is of independent electrons on a finer mesh, with the empty bands raised by HSE06's shift. Tauc's line is fitted where α is 30,000 to 200,000 per cm, and no gap is given where it ends well below the cells' lowest transitions. The index is at 633 nm, from ε∞ in a finite field, with that spectrum's dispersion.", "check_against_measurements": {"summary": "Against measurements on dense films and bulk glasses of oxides and oxynitrides, this method's mean error, and its root-mean-square error in a change, were: density 1% low and 5% (45 cases); Young's modulus 18% low and 21% (29 cases); index 1% high and 3% (34 cases); dielectric constant κ 3% low and 37% (76 cases); Tauc gap 13% low and 23% (31 cases, and 1 with no value). Over amorphous materials of all sorts, they were 1% high and 2% for 50 bond lengths, and 1% high and 13% for 53 coordination numbers. No formation energy or thermal conductivity was compared.", "properties": {"density": {"bar": "met", "least_change_taken_as_resolved": "12%"}, "Young's modulus": {"bar": "missed, with an error in a change of 21% (23% among films), against a bar of 11% and 64% for predicting no change", "least_change_taken_as_resolved": "26%"}, "refractive index": {"bar": "missed, with an error in a change of 4.1% among films, against a bar of 3.5% and 19% for predicting no change", "least_change_taken_as_resolved": "7%"}, "dielectric constant κ": {"bar": "missed, with an error in a change of 37% (45% among films), against a bar of 15% and 90% for predicting no change", "least_change_taken_as_resolved": "57%"}, "Tauc gap": {"bar": "missed, with an error in a change of 23%, against a bar of 9% and 39% for predicting no change", "least_change_taken_as_resolved": "26%"}, "mean bond length": {"bar": "missed, with an error in a change of 2.7% among films, against a bar of 2% and 22% for predicting no change", "least_change_taken_as_resolved": "4%"}, "mean coordination number": {"bar": "missed, with an error in a change of 13% (15% among films), against a bar of 10% and 69% for predicting no change", "least_change_taken_as_resolved": "17%"}}}, "atoms_in_the_cell": {"Na": 2, "O": 65, "Si": 32}, "density_g_per_cm3": 2.238, "youngs_modulus_gpa": 69.288, "mean_coordination": 4.118, "mean_bond_length_angstrom": 1.69, "formation_energy_ev_per_atom": -2.954, "bulk_modulus_gpa": 42.69, "shear_modulus_gpa": 28.177, "failures": [], "structure_from_the_learned_potential": {"cubic_cell_side_angstrom": 11.404, "positions_angstrom": {"Na": [[8.112, 6.836, 3.447], [10.024, 3.841, 2.181]], "O": [[8.605, 4.221, 7.888], [1.207, 0.61, 8.166], [2.643, 2.974, 8.255], [9.502, 11.355, 2.465], [9.811, 8.814, 1.868], [5.887, 7.328, 4.528], [8.087, 7.872, 0.066], [10.146, 0.016, 8.61], [8.099, 5.578, 10.121], [9.112, 1.824, 0.568], [11.187, 1.834, 10.173], [1.767, 9.495, 7.925], [7.119, 9.275, 6.015], [6.743, 2.537, 10.763], [4.36, 3.506, 10.114], [2.19, 2.36, 10.824], [9.687, 8.658, 6.505], [1.76, 8.825, 11.372], [1.086, 5.876, 4.533], [10.011, 5.679, 3.396], [10.494, 1.947, 6.794], [1.928, 7.219, 6.7], [7.009, 2.919, 5.987], [2.663, 4.811, 6.39], [7.14, 0.936, 1.457], [10.616, 4.911, 9.565], [6.2, 3.266, 8.38], [0.786, 1.561, 1.421], [5.404, 9.763, 8.726], [5.497, 4.903, 5.396], [7.648, 3.816, 1.492], [10.95, 3.738, 4.868], [5.13, 0.999, 9.356], [8.19, 1.621, 7.924], [0.725, 10.924, 10.485], [0.414, 6.46, 0.04], [3.617, 11.288, 7.487], [1.526, 10.871, 5.779], [1.614, 2.451, 5.941], [1.89, 4.787, 9.991], [11.309, 1.15, 4.494], [1.003, 7.471, 9.197], [0.169, 3.874, 0.352], [3.602, 7.778, 8.775], [3.227, 2.195, 2.275], [3.336, 10.562, 10.013], [6.114, 7.451, 9.756], [9.018, 11.183, 6.219], [8.854, 9.46, 4.166], [10.44, 6.074, 6.028], [3.848, 4.679, 3.409], [2.062, 0.191, 3.38], [7.923, 6.812, 5.985], [5.144, 3.654, 1.412], [6.295, 5.919, 0.432], [8.736, 10.463, 0.147], [10.537, 8.621, 10.75], [11.388, 10.036, 3.749], [4.273, 2.707, 6.222], [5.377, 2.645, 3.877], [2.649, 11.213, 0.947], [5.625, 7.544, 7.208], [9.323, 6.764, 8.246], [6.152, 5.59, 2.949], [3.591, 6.696, 4.732]], "Si": [[0.676, 2.361, 0.016], [9.175, 5.319, 8.944], [9.378, 7.069, 6.667], [6.288, 4.79, 1.574], [2.043, 10.937, 7.293], [4.941, 5.877, 4.183], [7.539, 3.047, 7.516], [2.144, 10.382, 11.066], [9.938, 9.907, 3.065], [2.323, 6.147, 5.534], [9.291, 8.924, 0.319], [8.662, 9.683, 5.768], [5.179, 8.144, 8.629], [0.11, 0.479, 9.34], [0.591, 7.899, 10.703], [2.119, 7.937, 8.11], [0.417, 5.06, 10.64], [0.043, 2.38, 5.549], [0.861, 11.254, 4.373], [2.788, 3.447, 9.772], [7.538, 2.375, 0.724], [2.223, 0.969, 1.993], [8.657, 0.334, 1.154], [5.571, 2.533, 9.659], [4.324, 3.278, 2.781], [7.154, 6.736, 10.751], [6.557, 7.73, 5.914], [2.819, 3.251, 6.675], [10.938, 5.389, 4.625], [9.47, 0.825, 7.367], [5.539, 3.294, 5.372], [4.406, 11.033, 8.895]]}}, "structure_relaxed_by_dft": {"cubic_cell_side_angstrom": 11.376, "positions_angstrom": {"Na": [[8.081, 6.846, 3.444], [9.995, 3.832, 2.183]], "O": [[8.602, 4.205, 7.861], [1.207, 0.62, 8.153], [2.651, 2.973, 8.237], [9.461, 11.317, 2.474], [9.794, 8.785, 1.85], [5.882, 7.318, 4.507], [8.068, 7.849, 0.056], [10.117, 11.376, 8.585], [8.074, 5.543, 10.101], [9.114, 1.825, 0.576], [11.141, 1.836, 10.141], [1.75, 9.475, 7.933], [7.093, 9.266, 6.009], [6.761, 2.552, 10.717], [4.355, 3.496, 10.111], [2.174, 2.338, 10.794], [9.666, 8.653, 6.511], [1.766, 8.793, 11.332], [1.084, 5.857, 4.514], [9.973, 5.692, 3.387], [10.456, 1.952, 6.785], [1.923, 7.214, 6.672], [7.007, 2.905, 5.963], [2.667, 4.805, 6.369], [7.118, 0.947, 1.442], [10.597, 4.885, 9.549], [6.179, 3.283, 8.348], [0.769, 1.535, 1.421], [5.398, 9.734, 8.696], [5.485, 4.89, 5.386], [7.644, 3.819, 1.491], [10.906, 3.735, 4.85], [5.14, 1.003, 9.324], [8.153, 1.609, 7.922], [0.723, 10.904, 10.471], [0.403, 6.446, 0.057], [3.611, 11.257, 7.459], [1.506, 10.831, 5.776], [1.602, 2.45, 5.928], [1.892, 4.776, 9.988], [11.271, 1.143, 4.483], [0.991, 7.427, 9.168], [0.166, 3.859, 0.372], [3.586, 7.754, 8.759], [3.206, 2.199, 2.265], [3.335, 10.554, 9.986], [6.099, 7.417, 9.718], [8.996, 11.171, 6.185], [8.834, 9.403, 4.159], [10.424, 6.066, 6.024], [3.836, 4.668, 3.4], [2.066, 0.198, 3.388], [7.91, 6.806, 5.976], [5.136, 3.641, 1.399], [6.27, 5.912, 0.434], [8.716, 10.444, 0.139], [10.512, 8.606, 10.701], [11.365, 9.998, 3.733], [4.263, 2.69, 6.196], [5.378, 2.64, 3.853], [2.651, 11.174, 0.955], [5.594, 7.514, 7.177], [9.302, 6.75, 8.244], [6.141, 5.569, 2.949], [3.585, 6.692, 4.703]], "Si": [[0.659, 2.344, 0.02], [9.159, 5.296, 8.929], [9.364, 7.061, 6.667], [6.276, 4.779, 1.568], [2.034, 10.91, 7.283], [4.935, 5.866, 4.171], [7.523, 3.041, 7.496], [2.147, 10.355, 11.038], [9.911, 9.867, 3.056], [2.32, 6.139, 5.512], [9.268, 8.904, 0.303], [8.639, 9.666, 5.757], [5.162, 8.118, 8.602], [0.103, 0.475, 9.319], [0.587, 7.874, 10.673], [2.105, 7.916, 8.092], [0.417, 5.044, 10.632], [0.031, 2.377, 5.535], [0.857, 11.22, 4.366], [2.785, 3.434, 9.759], [7.538, 2.381, 0.714], [2.216, 0.96, 1.991], [8.634, 0.334, 1.156], [5.569, 2.54, 9.633], [4.312, 3.267, 2.766], [7.136, 6.713, 10.719], [6.54, 7.719, 5.898], [2.814, 3.244, 6.656], [10.904, 5.384, 4.611], [9.437, 0.823, 7.355], [5.534, 3.277, 5.355], [4.407, 11.012, 8.866]]}}, "run_times": ["melt and quench on the learned potential PET-MAD-S 1.6 (with VASP's single points, to correct its pressure), 4 runs (99 to 102 atoms): 4,006 to 8,497 s each on 4 vCPUs (AMD EPYC, Intel Xeon).", "r²SCAN+rVV10 relaxation in VASP, 6 runs (99 to 102 atoms): 302 to 2,303 s each on 16 vCPUs (AMD EPYC, Intel Xeon).", "r²SCAN response to a field in VASP, 4 runs (99 to 102 atoms): 819 to 1,619 s each on 16 vCPUs (AMD EPYC, Intel Xeon).", "r²SCAN response to a field in VASP (again, by damped steps, as the Born charges had missed their sum rule), 3 runs (99 to 102 atoms): 1,059 to 3,161 s each on 16 vCPUs (AMD EPYC, Intel Xeon).", "r²SCAN+rVV10 force constants in VASP, 4 runs (99 to 102 atoms): 757 to 1,441 s each on 16 vCPUs (AMD EPYC).", "r²SCAN+rVV10 elastic constants in VASP, 6 runs (99 to 102 atoms): 1,124 to 2,018 s each on 16 vCPUs (AMD EPYC, Intel Xeon).", "HSE06 levels in VASP, 4 runs (99 to 102 atoms): 102 to 209 s each on 16 vCPUs (AMD EPYC).", "r²SCAN optical spectrum in VASP, 4 runs (99 to 102 atoms): 504 to 681 s each on 16 vCPUs (AMD EPYC, Intel Xeon).", "melt and quench on the learned potential PET-MAD-S 1.6, 2 runs (99 atoms): 2,858 to 9,451 s each on 4 vCPUs (AMD EPYC, Intel Xeon)."]}